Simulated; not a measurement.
{"formula": "AgAl5S8", "space_group": "F-43m", "property": "spin–orbit splittings at the band edges", "method": {"name": "r²SCAN with spin–orbit coupling", "program": "dft", "known_error": "In our tests on 11 semiconductors with no atom heavier than tellurium, r²SCAN's split-off energies were typically 5% under the measured ones (in Carrier and Wei, arXiv:cond-mat/0403409), while its gaps are usually too narrow, and its spin splittings have had only one test against measurement (Sakano et al., arXiv:1205.3005)."}, "notes": ["The bands, and so the gap, were made self-consistent with spin–orbit coupling, with no atom moved.", "Coordinates of k are in the reciprocal axes of the conventional cell.", "The remaining notes are on the crystal's structure and ground state.", "r²SCAN puts Cu's and Ag's filled d levels too high, so such a compound's gap is typically 0.6 to 1.1 eV too narrow, and can close."], "structure": {"cell": {"a": 10.12}, "sites": [["Ag", "4a", 0, 0, 0], ["Al", "4c", 0.25, 0.25, 0.25], ["Al", "16e", 0.6318, 0.6318, 0.6318], ["S", "16e", 0.3832, 0.3832, 0.3832], ["S", "16e", 0.8632, 0.8632, 0.8632]], "relaxed_in": "r²SCAN", "starting_structure": "a calculated one from the Materials Project"}, "values": {"r²SCAN_gap_without_the_coupling_eV": 1.93, "r²SCAN_gap_with_the_coupling_eV": 1.92, "valence_top_at": "near k = (0.33, 0.33, 0)", "conduction_bottom_at": "Γ", "valence_spin_splitting_meV": 14, "conduction_spin_splitting_meV": 0, "conduction_spin_splitting_coefficient_α_eV_Å": "under 0.05"}, "ground_state": {"method": "r²SCAN", "program": "dft", "energy_above_hull_meV_per_atom": 27, "magnetic_order": "none"}, "notes_on_the_results": {"notes": ["Without the coupling, neither edge is a threefold level that lies clear of the other bands, so no split-off energy is given.", "Spins at the valence edge: the band's two branches lie 14 meV apart. The edge is a valley away from the k-points at which time reversal makes them meet, so it has no linear coefficient.", "Spins at the conduction edge: the band's two branches lie within 1 meV of each other. Near Γ they have no splitting that is linear in k, or one with a coefficient under 0.05 eV Å."]}, "run_times": {"this_property": ["r²SCAN+SOC single point with band energies (14 atoms, 4×4×4 k-mesh, with a search for the band edges over many further k-points): 19 s on 16 vCPUs (AMD EPYC)."]}}